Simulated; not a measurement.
{"formula": "LaMgPd2P2", "space_group": "P-3m1", "property": "relaxed structure and formation energy", "method": {"name": "r²SCAN", "program": "dft", "known_error": "On compounds other than oxides and halides in our tests, it missed measured formation enthalpies by 0.06 eV per atom and volumes by 1.6% on average. Its competing phases and elements may have used any of our builds. Put on one zero, their energies agreed within 0.13 meV per atom in nine of ten, but about one magnetic run in fifty ended in another state."}, "notes": ["A learned potential took the relaxation's first steps, and DFT finished it. No distortion of lower symmetry was looked for, except any that an order of spins or orbitals brings, so the crystal may be unstable against one.", "The hull is built from a list of measured and predicted phases of these elements, in the same method. Most of those were relaxed by a learned potential and then loosely by DFT, which in a few left the potential's cell as it was.", "In our tests the cohesive energies of 22 transition metals missed by 0.4 eV per atom on average, and a compound carries its elements' errors in proportion.", "The states at the Fermi level are averaged over about 0.1 eV.", "Our list of phases has no other structure of this formula, so none was compared."], "values": {"formation_energy_eV_per_atom": -1.062, "energy_above_hull_meV_per_atom": 35, "cohesive_energy_eV_per_atom": 4.5, "band_gap_eV": 0.0, "states_at_fermi_level_per_eV_per_atom": 0.35, "unenhanced_sommerfeld_coefficient_mJ_per_K2_per_mol_of_atoms": 0.83, "density_g_per_cm3": 6.57, "volume_Å3_per_atom": 18.44, "magnetic_order": "none", "dimensions_of_bonding": 3, "is_polar": false, "nearest_neighbours_Å": {"Pd–P": 2.42, "Mg–Pd": 2.8, "La–P": 3.08}, "neighbours": {"La": "6 P at 3.08 Å and 6 Pd at 3.30 Å [LaP₆ octahedron, angles 85 to 95°]", "Mg": "6 Pd at 2.80 Å and 6 P at 2.98 Å [MgP₆ octahedron]", "Pd": "4 P (3 at 2.42 and 1 at 3.22 Å), 3 Mg at 2.80 Å and 3 La at 3.30 Å", "P": "4 Pd (3 at 2.42 and 1 at 3.22 Å), 3 Mg at 2.98 Å and 3 La at 3.08 Å"}, "shortest_distances_of_other_pairs_Å": {"La–Mg": 3.72, "Pd–Pd": 3.76}, "lowest_mixture_of_other_formulas": [{"formula": "La2Pd4P3", "space_group": "I-4m2", "share_of_atoms": 0.643, "formation_energy_eV_per_atom": -1.188, "structure_is_by_analogy": true}, {"formula": "Mg3P2", "space_group": "Ia-3", "share_of_atoms": 0.238, "formation_energy_eV_per_atom": -0.824, "structure_is_from": "the Materials Project"}, {"formula": "LaPdP", "space_group": "P6_3/mmc", "share_of_atoms": 0.071, "formation_energy_eV_per_atom": -1.442, "structure_is_from": "the Materials Project"}, {"formula": "MgPd", "space_group": "Pm-3m", "share_of_atoms": 0.048, "formation_energy_eV_per_atom": -0.717, "structure_is_from": "the Materials Project"}], "energy_above_that_mixture_meV_per_atom": 35}, "structure": {"cell": {"a": 4.147, "c": 7.432}, "sites": [["La", "1a", 0, 0, 0], ["Mg", "1b", 0, 0, 0.5], ["Pd", "2d", "1/3", "2/3", 0.3047], ["P", "2d", "1/3", "2/3", 0.7386]], "relaxed_in": "r²SCAN", "before_relaxation": {"source": "a calculated one from the Alexandria database", "space_group": "P-3m1", "cell": {"a": 4.176, "c": 7.345}, "sites": [["La", "1a", 0, 0, 0], ["Mg", "1b", 0, 0, 0.5], ["Pd", "2d", "1/3", "2/3", 0.3088], ["P", "2d", "1/3", "2/3", 0.7409]]}}, "notes_on_the_results": {"notes": ["Through its 6 P, La shares faces with 2 Mg, edges with 6 La and 6 Pd, and corners with 12 Mg and 12 Pd. Through its 6 P, Mg shares faces with 2 La and 6 Pd, edges with 6 Mg, and corners with 12 La and 6 Pd. Through its 4 P, Pd shares faces with 3 Mg, edges with 3 La and 3 Pd, and corners with 6 La, 3 Mg and 6 Pd (Pd–P–Pd 118°).", "The formation energy is relative to double hcp La, hcp Mg, fcc Pd (ferromagnetic in r²SCAN, unlike the real metal; the moments lower that metal by about 10 meV per Pd atom) and black P (measured enthalpies usually start from red P or else from white P, which lies higher).", "No lower state came from starting with parallel spins."]}, "run_times": {"relaxation_and_ground_state": ["The learned potential PET-MAD, first guess at the structure, which DFT may not use (6 atoms): 11 s on 4 vCPUs (AMD EPYC).", "r²SCAN single point, 5 runs (6 atoms): from 7 s (375 k-points, light settings) to 11 s (972 k-points) on 4 vCPUs (AMD EPYC), summing to 48 s.", "r²SCAN relaxation (6 atoms, 450 k-points, 7 steps): 23 s on 4 vCPUs (AMD EPYC).", "r²SCAN single point with band energies (6 atoms, 450 k-points, bands at 238 k-points): 18 s on 4 vCPUs (AMD EPYC).", "Together these used 6.7 vCPU-minutes."]}}